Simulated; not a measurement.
{"formula": "ZrTa2Tc3", "space_group": "P4/mmm", "property": "relaxed structure and formation energy", "method": {"name": "r²SCAN", "program": "dft", "known_error": "On alloys and other crystals with few anions or none in our tests, it missed measured formation enthalpies by 0.05 eV per atom and volumes by 1.5% on average. Its competing phases and elements may have used any of our builds. Put on one zero, their energies agreed within 0.13 meV per atom in nine of ten, but about one magnetic run in fifty ended in another state."}, "notes": ["A learned potential took the relaxation's first steps, and DFT finished it. No distortion of lower symmetry was looked for, except any that an order of spins or orbitals brings, so the crystal may be unstable against one.", "The values with spin–orbit coupling rest on a further run, with no atom moved. All the others leave it out.", "The hull is built from a list of measured and predicted phases of these elements, in the same method. Most of those were relaxed by a learned potential and then loosely by DFT, which in a few left the potential's cell as it was.", "In our tests the cohesive energies of 22 transition metals missed by 0.4 eV per atom on average, and a compound carries its elements' errors in proportion.", "The density takes Tc's mass number as 98.", "The states at the Fermi level are averaged over about 0.1 eV.", "A label such as Tc1 counts that element's sites, in the structure's order.", "The formation energy is relative to ω-Zr (lower in r²SCAN than its usual form), bcc Ta and hcp Tc.", "Our list of phases has no other structure of this formula, so none was compared.", "Technetium has no stable isotope, so this crystal is radioactive."], "structure": {"cell": {"a": 3.197, "c": 9.657}, "sites": [["Zr", "1a", 0, 0, 0], ["Ta", "2g", 0, 0, 0.335], ["Tc", "1d", 0.5, 0.5, 0.5], ["Tc", "2h", 0.5, 0.5, 0.1766]], "relaxed_in": "r²SCAN", "before_relaxation": {"source": "a calculated one from the Open Quantum Materials Database", "space_group": "P4/mmm", "cell": {"a": 3.213, "c": 9.689}, "sites": [["Zr", "1a", 0, 0, 0], ["Ta", "2g", 0, 0, 0.335], ["Tc", "1d", 0.5, 0.5, 0.5], ["Tc", "2h", 0.5, 0.5, 0.1767]]}}, "values": {"formation_energy_eV_per_atom": -0.531, "energy_above_hull_meV_per_atom": 0, "cohesive_energy_eV_per_atom": 7.26, "band_gap_eV": 0.0, "states_at_fermi_level_per_eV_per_atom": 0.46, "unenhanced_sommerfeld_coefficient_mJ_per_K2_per_mol_of_atoms": 1.09, "density_g_per_cm3": 12.56, "volume_Å3_per_atom": 16.45, "magnetic_order": "none", "formation_energy_with_spin_orbit_eV_per_atom": -0.536, "band_gap_with_spin_orbit_eV": 0.0, "states_at_fermi_level_with_spin_orbit_per_eV_per_atom": 0.48, "dimensions_of_bonding": 3, "is_polar": false, "nearest_neighbours_Å": {"Ta–Tc": 2.73, "Zr–Tc": 2.83}, "neighbours": {"Zr": "8 Tc at 2.83 Å, 4 Zr at 3.20 Å and 2 Ta at 3.23 Å", "Ta": "8 Tc (4 at 2.73 and 4 at 2.77 Å), 5 Ta (1 at 3.19 and 4 at 3.20 Å) and 1 Zr at 3.23 Å", "Tc1": "8 Ta at 2.77 Å and 6 Tc (2 at 3.12 and 4 at 3.20 Å)", "Tc2": "4 Ta at 2.73 Å, 4 Zr at 2.83 Å and 5 Tc (1 at 3.12 and 4 at 3.20 Å)"}, "lowest_mixture_of_other_formulas": [{"formula": "ZrTa4Tc5", "space_group": "P4/mmm", "share_of_atoms": 0.714, "formation_energy_eV_per_atom": -0.554, "structure_is_from": "OQMD"}, {"formula": "Zr2TaTc3", "space_group": "P4/mmm", "share_of_atoms": 0.286, "formation_energy_eV_per_atom": -0.465, "structure_is_from": "Alexandria"}], "energy_above_that_mixture_meV_per_atom": -3}, "notes_on_the_results": {"notes": ["The relaxed crystal is itself among the listed phases, one from OQMD.", "No lower state came from starting with parallel spins."]}, "run_times": {"relaxation_and_ground_state": ["The learned potential PET-MAD, first guess at the structure, which DFT may not use (6 atoms): 15 s on 4 vCPUs (AMD EPYC).", "r²SCAN single point, 5 runs (6 atoms): from 7 s (100 k-points, spin-polarised) to 15 s (864 k-points) on 4 vCPUs (Intel Xeon), summing to 53 s.", "r²SCAN relaxation (6 atoms, 384 k-points, 6 steps): 15 s on 4 vCPUs (Intel Xeon).", "r²SCAN relaxation (6 atoms, 864 k-points, 4 steps): 4 s on 16 vCPUs (AMD EPYC).", "r²SCAN single point with band energies (6 atoms, 432 k-points, bands at 207 k-points): 23 s on 4 vCPUs (Intel Xeon).", "r²SCAN single point with density of states (6 atoms, 243 k-points, 1,944-point k-mesh for the density of states): 11 s on 4 vCPUs (Intel Xeon).", "r²SCAN+SOC single point with density of states (6 atoms, 243 k-points, 1,944-point k-mesh for the density of states): 8 s on 16 vCPUs (AMD EPYC).", "Together these used 11 vCPU-minutes."]}}